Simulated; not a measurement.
{"formula": "SrEu2(PO4)2", "space_group": "R-3m", "property": "refractive index and optical absorption", "method": {"name": "r²SCAN by independent particles, moved to HSE06's gap, without excitons, local fields, phonons or spin–orbit coupling", "program": "dft", "known_error": "We have no test on magnets, and in our tests on 54 other crystals with direct gaps over 1.2 eV, it missed the refractive index measured below the gap by 3% on average."}, "notes": ["The onsets share the error of HSE06's gap. In our tests on three rock-salt chalcogenides of divalent europium, HSE06's gap was 1 to 1.5 eV narrower than the measured one, and we have no test on its other compounds.", "Coordinates of k are in the reciprocal axes of the conventional cell.", "The remaining notes are on the crystal's structure and ground state.", "r²SCAN can make the volume of a compound of divalent Eu 5% too small.", "r²SCAN puts europium's filled 4f states too high, so the real gap may be much wider than r²SCAN's.", "r²SCAN can choose the wrong magnetic order, or give one to a crystal that really has none."], "caution": "Some of these results are doubtful; see the notes after them.", "values": {"refractive_index_at_long_wavelengths": 1.78, "electronic_permittivity": 3.18, "refractive_index_at_589_nm": 1.81, "refractive_index_at_589_nm_by_polarisation": {"across c": 1.82, "along c": 1.8}, "birefringence_at_long_wavelengths": 0.016, "birefringence_at_589_nm": 0.024, "abbe_number": 31, "onset_of_direct_absorption_at_1_per_μm_eV": 3.77, "onset_above_band_gap_eV": 0.02, "onset_of_direct_absorption_at_10_per_μm_eV": 4.02, "direct_absorption_at_589_nm_per_μm": 0, "efficiency_of_an_ideal_solar_cell_0.5_μm_thick_by_direct_absorption_percent": 0.4}, "structure": {"cell": {"a": 5.385, "c": 19.778}, "sites": [["Sr", "3a", 0, 0, 0], ["Eu", "6c", 0, 0, 0.2053], ["P", "6c", 0, 0, 0.4064], ["O", "6c", 0, 0, 0.329], ["O", "18h", 0.1561, 0.8439, 0.5669]], "relaxed_in": "r²SCAN", "starting_structure": "a calculated one, made by putting other elements into a structure from the Materials Project or the Crystallography Open Database and relaxing it with the learned potential PET-OMat"}, "ground_state": {"method": "r²SCAN", "program": "dft", "energy_above_hull_meV_per_atom": 8, "magnetic_order": "ferromagnetic", "kind_of_order_is_decided_in_this_method": false}, "notes_on_the_results": {"notes": ["Every transition is moved up by 2.22 eV, which makes the least direct gap 3.76 eV, as in HSE06. That is also its band gap, to within 0.02 eV.", "The transition across r²SCAN's least direct gap, at a point near k = (0.13, 0, 1.4), is weak: its Kane energy 2|p|²/m is 0.11 eV, as a mean over polarisations (0.17 across c and 0.00 along c). That is summed over the 2 transitions within about 0.03 eV of the lowest. No transition at that point up to 3.0 eV higher has a mean Kane energy of 1 eV.", "Some polarisation reaches 1 per μm at 3.76 eV, and at 3.86 eV all of them do, a spread of 0.10 eV. By axis, it is first reached at 3.76 eV across c and 3.86 eV along c.", "Up to 11 eV, the mean ε₂, smoothed by 0.1 eV, has peaks of 1.6 at 4.5 eV and 0.97 at 5.8 eV.", "The shift exceeds the gap that it corrects, so the strength of the absorption near the edge is uncertain. Where that absorption is strong, the index is uncertain too, even at long wavelengths. In a magnet one shift for all transitions is crude, and those within an ion's own shell, which colour many such crystals, are missing. r²SCAN misplaces the f levels of Eu, so the transitions from or to them are unreliable.", "The remaining notes are on the crystal's structure and ground state.", "Going by its formulas, the lowest mixture of competing phases holds more trivalent Eu than the crystal does. r²SCAN binds that ion too weakly, and so puts the crystal too low against that mixture.", "The magnetic order is undecided, since the lowest states are too close to rank with confidence.", "The gap depends on the order: in r²SCAN and on the same k-points, another state, with opposed spins and no net moment, has a gap that is 0.12 eV wider."]}, "run_times": {"this_property": ["HSE06 single point with band energies (13 atoms, 50 k-points, bands at 5 k-points, spin-polarised): 37 s on 16 vCPUs (Intel Xeon).", "r²SCAN single point with independent-particle optics (13 atoms, 242 k-points, 121-point k-mesh for the optics, 125 bands, k·p interpolation between the k-points, spin-polarised): 1.7 min on 4 vCPUs (Intel Xeon).", "r²SCAN single point with independent-particle optics (13 atoms, 242 k-points, 1 k-point for the optics, 48 empty bands, spin-polarised): 83 s on 4 vCPUs (Intel Xeon).", "Together these used 22 vCPU-minutes."]}}